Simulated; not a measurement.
{"series": "Exchange of MeCp in Hf(MeCp)2Me(OMe) with a co-reactant, in the gas", "what_changes": "the co-reactant", "about": "These values are gathered from the members' own records, and the series may have further members that aren't given here. A pair of members is compared in the methods that have both. The methods disagree on it if two put it in opposite orders, each by more than any stated margin, and it's otherwise too close to tell if one is within that margin. Signs are counted likewise. A percentage is null where the mean size is within the margin. Agreement between methods doesn't show that they're right.", "quantities": [{"quantity": "the reaction's enthalpy at 298 K, in kJ/mol", "methods_and_checks": ["Single points, in Gaussian bases, on PBE0-D3(BJ) structures, with shared vibrational and spin–orbit terms. CCSD(T) is in a triple-zeta basis, with MP2's correction to quadruple zeta. A member may never have been made. The check that follows covers only the members that are marked as within it. On 30 measured exchange enthalpies (nearly all the mean, per ligand, of replacing all of a centre's halides, methyls or hydrides with HF or water), ωB97M-V is off by a mean of 5 kJ/mol (11%), and passes the marks that were set beforehand."], "members": [{"member": "HF, which leaves F on the centre and gives H–MeCp", "ωB97M-V": -41.6, "PBE0-D3(BJ)": -43.5, "r²SCAN-D4": -57.0, "ωB97M(2)": -28.6, "CCSD(T)": -43.8}, {"member": "NH3, which leaves NH2 on the centre and gives H–MeCp", "ωB97M-V": 72.2, "PBE0-D3(BJ)": 68.2, "r²SCAN-D4": 62.3, "ωB97M(2)": 83.0, "CCSD(T)": 69.6}, {"member": "H2O, which leaves OH on the centre and gives H–MeCp", "ωB97M-V": 13.1, "PBE0-D3(BJ)": 10.5, "r²SCAN-D4": 0.9, "ωB97M(2)": 24.8, "CCSD(T)": 8.9}], "agreement": {"margin": 4.0, "all methods": {"on_each_member's_sign": {"agree": 2, "disagree": 0, "too_close_to_tell": 1}, "on_each_pair's_order": {"agree": 3, "disagree": 0}}, "PBE0-D3(BJ) against ωB97M-V": {"on_each_member's_sign": {"agree": 3, "disagree": 0}, "on_each_pair's_order": {"agree": 3, "disagree": 0}, "mean_difference": -2.83, "mean_absolute_difference_as_percent_of_the_mean_size": 6.7, "mean_absolute_difference_in_changes_between_members_as_percent_of_their_mean_size": 1.8}, "r²SCAN-D4 against ωB97M-V": {"on_each_member's_sign": {"agree": 2, "disagree": 0, "too_close_to_tell": 1}, "on_each_pair's_order": {"agree": 3, "disagree": 0}, "mean_difference": -12.5, "mean_absolute_difference_as_percent_of_the_mean_size": 29.6, "mean_absolute_difference_in_changes_between_members_as_percent_of_their_mean_size": 4.8}, "ωB97M(2) against ωB97M-V": {"on_each_member's_sign": {"agree": 3, "disagree": 0}, "on_each_pair's_order": {"agree": 3, "disagree": 0}, "mean_difference": 11.8, "mean_absolute_difference_as_percent_of_the_mean_size": 28.0, "mean_absolute_difference_in_changes_between_members_as_percent_of_their_mean_size": 1.9}, "CCSD(T) against ωB97M-V": {"on_each_member's_sign": {"agree": 3, "disagree": 0}, "on_each_pair's_order": {"agree": 3, "disagree": 0}, "mean_difference": -3.0, "mean_absolute_difference_as_percent_of_the_mean_size": 7.1, "mean_absolute_difference_in_changes_between_members_as_percent_of_their_mean_size": 1.8}}}, {"quantity": "the saddle point's enthalpy over the separate reactants at 298 K, in kJ/mol", "methods_and_checks": ["Single points, in Gaussian bases, on PBE0-D3(BJ) structures, with shared vibrational and spin–orbit terms. CCSD(T) is in a triple-zeta basis, with MP2's correction to quadruple zeta. A member may never have been made. The check that follows covers only the members that are marked as within it. A check on 9 measured activation energies (of β-hydride elimination from alkyls of B, Al and Ga, and of the decay of SiH4, Si2H6 and GeH4) missed its marks, as only 5 gave a saddle in PBE0. With ωB97M-V added for such saddles, 9 of the same cases give one, and ωB97M-V is off by a mean of 10 kJ/mol (6.3%), and most on Si2H6, whose saddle lies under its products. Its changes between like molecules are 83% off, and too few are clear for a verdict. Any complex of the two reactants isn't calculated here. Where a Lewis acid meets a base such as NH3 or H2O, the barrier from their complex can be higher by 100 kJ/mol or more."], "members": [{"member": "HF, which leaves F on the centre and gives H–MeCp", "ωB97M-V": 48.6, "PBE0-D3(BJ)": 40.9, "r²SCAN-D4": 24.7, "ωB97M(2)": 58.8}, {"member": "NH3, which leaves NH2 on the centre and gives H–MeCp", "ωB97M-V": 136.3, "PBE0-D3(BJ)": 118.3, "r²SCAN-D4": 111.5, "ωB97M(2)": 145.2, "CCSD(T)": 136.9}, {"member": "H2O, which leaves OH on the centre and gives H–MeCp", "ωB97M-V": 81.2, "PBE0-D3(BJ)": 69.9, "r²SCAN-D4": 56.7, "ωB97M(2)": 90.0, "CCSD(T)": 83.9}], "agreement": {"margin": 4.0, "all methods": {"on_each_member's_sign": {"agree": 3, "disagree": 0}, "on_each_pair's_order": {"agree": 3, "disagree": 0}}, "PBE0-D3(BJ) against ωB97M-V": {"on_each_member's_sign": {"agree": 3, "disagree": 0}, "on_each_pair's_order": {"agree": 3, "disagree": 0}, "mean_difference": -12.3, "mean_absolute_difference_as_percent_of_the_mean_size": 13.9, "mean_absolute_difference_in_changes_between_members_as_percent_of_their_mean_size": 11.7}, "r²SCAN-D4 against ωB97M-V": {"on_each_member's_sign": {"agree": 3, "disagree": 0}, "on_each_pair's_order": {"agree": 3, "disagree": 0}, "mean_difference": -24.4, "mean_absolute_difference_as_percent_of_the_mean_size": 27.5, "mean_absolute_difference_in_changes_between_members_as_percent_of_their_mean_size": 1.0}, "ωB97M(2) against ωB97M-V": {"on_each_member's_sign": {"agree": 3, "disagree": 0}, "on_each_pair's_order": {"agree": 3, "disagree": 0}, "mean_difference": 9.3, "mean_absolute_difference_as_percent_of_the_mean_size": 10.5, "mean_absolute_difference_in_changes_between_members_as_percent_of_their_mean_size": 1.6}, "CCSD(T) against ωB97M-V": {"on_each_member's_sign": {"agree": 2, "disagree": 0}, "on_each_pair's_order": {"agree": 1, "disagree": 0}, "mean_difference": 1.65, "mean_absolute_difference_as_percent_of_the_mean_size": 1.5, "mean_absolute_difference_in_changes_between_members_as_percent_of_their_mean_size": 3.8}}}]}